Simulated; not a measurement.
{"formula": "PdAg2Zn3", "space_group": "Cmmm", "property": "Bader charges", "method": {"name": "r²SCAN, with Bader's analysis of the density", "program": "our DFT code", "known_error": "In our tests on over 100 crystals, our DFT code's and VASP's mean charges of an element differed by 0.01 e in the median, and by about 0.3 e at most, in perchlorates, where our DFT code's match a calculation with all the electrons."}, "notes": ["Sites are numbered by element in the order of the structure's list, and are given only where an element's atoms differ by 0.05 e or more.", "A Bader charge is not an oxidation state: in a salt it's usually smaller, and in an alloy it also counts how the atoms share the space.", "Our own script averages the atoms' charges, and gives any maximum of the density on a bond between two like atoms of a non-metal or metalloid to those atoms.", "Electrons between the atoms, as in an electride, count as an atom's unless the density has a maximum there."], "values": {"mean_charges_e": {"Pd": -0.58, "Ag": -0.27, "Zn": 0.37}, "charges_of_unlike_sites_e": {"Ag1": -0.23, "Ag2": -0.29, "Ag3": -0.27}, "mean_basin_volumes_Å3": {"Pd": 17.5, "Ag": 17.5, "Zn": 12.4}}, "structure": {"cell": {"a": 4.371, "b": 13.15, "c": 6.256}, "sites": [["Pd", "4i", 0, 0.3386, 0], ["Ag", "2a", 0, 0, 0], ["Ag", "2d", 0, 0, 0.5], ["Ag", "4j", 0, 0.3352, 0.5], ["Zn", "4l", 0, 0.5, 0.245], ["Zn", "8n", 0, 0.1727, 0.2354]], "relaxed_in": "r²SCAN", "starting_structure": "a calculated one from the Alexandria database"}, "ground_state": {"method": "r²SCAN", "program": "our DFT code", "energy_above_hull_meV_per_atom": 36, "magnetic_order": "none"}, "run_times": {"this_property": ["Our DFT code, r²SCAN single point with Bader charges (12 atoms, 480 k-points): 68 s on 4 vCPUs (Intel Xeon)."]}}